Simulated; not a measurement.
{"formula": "RbCdInBr6", "space_group": "P312", "property": "spin–orbit splittings at the band edges", "method": {"name": "r²SCAN with spin–orbit coupling", "program": "dft", "known_error": "In our tests on 11 semiconductors with no atom heavier than tellurium, r²SCAN's split-off energies were typically 5% under the measured ones (in Carrier and Wei, arXiv:cond-mat/0403409), while its gaps are usually too narrow, and its spin splittings have had only one test against measurement (Sakano et al., arXiv:1205.3005)."}, "notes": ["The bands, and so the gap, were made self-consistent with spin–orbit coupling, with no atom moved.", "The remaining notes are on the crystal's structure and ground state.", "The gap of a halide in r²SCAN+rVV10 is typically 25 to 35% too narrow, by our tests."], "structure": {"cell": {"a": 7.034, "c": 7.438}, "sites": [["Rb", "1a", 0, 0, 0], ["Cd", "1d", "1/3", "2/3", 0.5], ["In", "1f", "2/3", "1/3", 0.5], ["Br", "6l", 0.373, 0.0087, 0.7116]], "relaxed_in": "r²SCAN+rVV10", "starting_structure": "a calculated one from the Alexandria database"}, "values": {"r²SCAN_gap_without_the_coupling_eV": 3.27, "r²SCAN_gap_with_the_coupling_eV": 3.13, "valence_top_at": "A", "conduction_bottom_at": "Γ", "valence_spin_splitting_meV": 0, "valence_spin_splitting_coefficient_α_eV_Å": "under 0.05", "conduction_spin_splitting_meV": 0, "conduction_spin_splitting_coefficient_α_eV_Å": "under 0.05"}, "ground_state": {"method": "r²SCAN+rVV10", "program": "dft", "energy_above_hull_meV_per_atom": 29, "magnetic_order": "none"}, "notes_on_the_results": {"notes": ["Without the coupling, neither edge is a threefold level that lies clear of the other bands, so no split-off energy is given.", "Spins at the valence edge: the band's two branches lie within 1 meV of each other. Near A they have no splitting that is linear in k, or one with a coefficient under 0.05 eV Å.", "Spins at the conduction edge: the band's two branches lie within 1 meV of each other. Near Γ they have no splitting that is linear in k, or one with a coefficient under 0.05 eV Å. The fit gives about 0.016, which is too small to be resolved here."]}, "run_times": {"this_property": ["r²SCAN single point, 2 runs (9 atoms): 7 s (48 k-points) and 23 s (150 k-points) on 4 vCPUs (Intel Xeon).", "r²SCAN single point with band energies, 2 runs (9 atoms, 48 k-points): 10 s (bands at 14 k-points) and 16 s (bands at 34 k-points) on 4 vCPUs (Intel Xeon).", "r²SCAN+SOC single point with band energies (9 atoms, 48 k-points, with a search for the band edges over many further k-points): 18 s on 16 vCPUs (AMD EPYC).", "Together these used 8.5 vCPU-minutes."]}}